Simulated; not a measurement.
{"formula": "KLiCrO4", "space_group": "Pna2_1", "property": "refractive index and optical absorption", "method": {"name": "r²SCAN by independent particles, moved to HSE06's gap, without excitons, local fields, phonons or spin–orbit coupling", "program": "dft", "known_error": "In our tests on 54 crystals with direct gaps over 1.2 eV, it missed the refractive index measured below the gap by 3% on average, while Abbe numbers were about a quarter too high, and absorption near the edge was often only half the measured."}, "notes": ["The chromate ion also absorbs light below this gap, by an excitation within the ion, so the gap is no edge of absorption. The onsets and the Abbe number are then too high, and the index too low.", "The onsets share the error of HSE06's gap. We have no test on chromates, and in our tests on 35 oxides of other early transition metals with wide gaps, HSE06 lay 1.0 eV above the measured edge of absorption on average.", "Coordinates of k are in the reciprocal axes of the conventional cell.", "The remaining notes are on the crystal's structure and ground state.", "In a chromate or an alkali metal's vanadate, the gap in r²SCAN can be too wide, as four were by 15 to 23% in our tests."], "structure": {"cell": {"a": 8.316, "b": 19.302, "c": 5.159}, "sites": [["K", "4a", 0.0213, 0.2356, 0], ["K", "4a", 0.1777, 0.5504, 0.5276], ["Li", "4a", 0.0029, 0.0566, 0.5439], ["Li", "4a", 0.193, 0.3444, 0.5428], ["Cr", "4a", 0.2026, 0.6768, 0.0438], ["Cr", "4a", 0.2171, 0.927, 0.5384], ["O", "4a", 0.0284, 0.6494, 0.1524], ["O", "4a", 0.0535, 0.9612, 0.6726], ["O", "4a", 0.1343, 0.4796, 0.0847], ["O", "4a", 0.1539, 0.1253, 0.6508], ["O", "4a", 0.1914, 0.9185, 0.2215], ["O", "4a", 0.2033, 0.6781, 0.7285], ["O", "4a", 0.2333, 0.7556, 0.1544], ["O", "4a", 0.2446, 0.352, 0.1712]], "relaxed_in": "r²SCAN", "starting_structure": "a measured one from the Crystallography Open Database"}, "values": {"refractive_index_at_long_wavelengths": 1.85, "electronic_permittivity": 3.44, "refractive_index_at_589_nm": 1.91, "refractive_index_at_589_nm_by_polarisation": {"along a": 1.91, "along b": 1.92, "along c": 1.91}, "birefringence_at_long_wavelengths": 0.007, "birefringence_at_589_nm": 0.008, "abbe_number": 19, "onset_of_direct_absorption_at_1_per_μm_eV": 4.34, "onset_above_band_gap_eV": 0.05, "onset_of_direct_absorption_at_10_per_μm_eV": 4.54, "direct_absorption_at_589_nm_per_μm": 0, "efficiency_of_an_ideal_solar_cell_0.5_μm_thick_by_direct_absorption_percent": 0.0}, "ground_state": {"method": "r²SCAN", "program": "dft", "energy_above_hull_meV_per_atom": 0, "magnetic_order": "none"}, "notes_on_the_results": {"notes": ["Every transition is moved up by 1.17 eV, which makes the least direct gap 4.29 eV, as in HSE06. That is also its band gap.", "The transition across r²SCAN's least direct gap, at the zone-boundary point k = (0, 0, 0.5), is weak: its Kane energy 2|p|²/m is 0.04 eV, as a mean over polarisations (0.07 along a, 0.03 along b and 0.01 along c). Several states lie at each end, and the Kane energy is summed over those at one end. The first transition at that point whose mean Kane energy is 1 eV or more lies 0.44 eV higher.", "The polarisations' onsets lie close together: their spread, from where one reaches 1 per μm to where all do, is 0.06 eV.", "Up to 11 eV, the mean ε₂, smoothed by 0.1 eV, has 6 peaks, of which the lowest in energy and the most prominent are 7.8 at 4.9 eV, 4.7 at 6.7 eV, 6.4 at 7.9 eV and 3.2 at 9.7 eV."]}, "run_times": {"this_property": ["HSE06 single point with band energies (56 atoms, 8 k-points, bands at 4 k-points): 57 s on 32 vCPUs (AMD EPYC).", "r²SCAN single point with independent-particle optics (56 atoms, 24 k-points, 12-point k-mesh for the optics, 413 bands, k·p interpolation between the k-points): 91 s on 16 vCPUs (AMD EPYC).", "r²SCAN single point with independent-particle optics (56 atoms, 24 k-points, 1 k-point for the optics, 129 empty bands): 83 s on 16 vCPUs (AMD EPYC).", "Together these used 77 vCPU-minutes."]}}